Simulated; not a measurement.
{"formula": "Na3Li(SO4)2·6H2O", "space_group": "R3c", "property": "the elastic constants, and the bulk, shear and Young's moduli, in a hybrid", "method": {"name": "small strains in a hybrid, starting from the crystal as relaxed in B3LYP", "program": "dft", "run_in": "B3LYP", "as_run": ["The DFT code strained the relaxed crystal in B3LYP. Its stresses are corrected for a coarse k-mesh by runs of r²SCAN."], "in_general": "The crystal is strained slightly along each independent direction, in the hybrid that relaxed it and its own magnetic order. Each cell's atoms are relaxed on a coarse k-mesh, and r²SCAN's change of stress on a fine one corrects for that, except in a magnetic or correlated insulator, or where a strain nearly closes r²SCAN's gap. The moduli are Hill's means at 0 K. The DFT code relaxes the crystal and each strained cell's atoms, and gives the stresses. Our own scripts combine them and fit the constants."}, "notes": ["The DFT code strained the relaxed crystal in B3LYP. Its stresses are corrected for a coarse k-mesh by runs of r²SCAN."], "values": {"bulk_modulus_in_GPa": 30, "shear_modulus_in_GPa": 15, "Young's_modulus_in_GPa": 39}, "structure": {"cell": {"a": 8.515, "c": 30.492}, "sites": [["Na", "18b", 0.028, 0.2666, 0], ["Li", "6a", 0, 0, 0.2585], ["H", "18b", -0.0027, 0.3245, 0.8742], ["H", "18b", 0.0429, 0.4386, 0.4578], ["H", "18b", 0.1054, 0.3413, 0.4248], ["H", "18b", 0.15, 0.4588, 0.2385], ["S", "6a", 0, 0, 0.1483], ["S", "6a", 0, 0, 0.3995], ["O", "6a", 0, 0, 0.1961], ["O", "6a", 0, 0, 0.448], ["O", "18b", 0.0636, 0.1869, 0.3829], ["O", "18b", 0.1207, 0.4305, 0.2075], ["O", "18b", 0.1484, 0.4314, 0.4485], ["O", "18b", 0.19, 0.4875, 0.2979]], "relaxed_in": "B3LYP", "starting_structure": "a calculated one from the Open Quantum Materials Database"}, "notes_on_the_results": {"notes": ["Elastic constants in GPa (atoms relaxed under strains of about 1%, x along a and y in the plane of a and b): C₁₁ = 52.2, C₁₂ = 21.3, C₁₃ = 17.1, C₃₃ = 53.1, C₄₄ = 13.4, C₁₄ = −1.2.", "A polycrystal, by Hill's mean: bulk modulus 29.8 GPa, shear modulus 15.1 GPa, Young's modulus 38.8 GPa, Poisson's ratio 0.28.", "Held at the hybrid's lattice and not its own, and with its atoms relaxed, r²SCAN gives a bulk modulus of 26.1 GPa and a shear modulus of 14.1 GPa."]}, "run_times": {"this_calculation": ["r²SCAN relaxation in a fixed cell for the elastic constants, 5 runs (64 atoms, 36 k-points): from 31 s to 80 s (both of those: 6 steps) on 16 vCPUs (AMD EPYC), summing to 4.0 min.", "B3LYP relaxation in a fixed cell for the elastic constants, 4 runs (64 atoms, 4 k-points): from 21 s (4 steps) to 41 s (5 steps) on 16 vCPUs, summing to 2.0 min.", "r²SCAN single point for the elastic constants, 4 runs (64 atoms, 4 k-points): 14 to 15 s each on 4 vCPUs (AMD EPYC), summing to 59 s.", "r²SCAN single point for the elastic constants, 4 runs (64 atoms, 36 k-points): 19 to 29 s each on 16 vCPUs, summing to 98 s.", "Together these used 2.1 vCPU-hours."]}}